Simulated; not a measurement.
{"formula": "Pb2Br3F", "space_group": "C2/m", "property": "refractive index and optical absorption", "method": {"name": "r²SCAN+rVV10 by independent particles, moved to HSE06's gap, without excitons, local fields, phonons or spin–orbit coupling", "program": "dft", "known_error": "In our tests on 54 crystals with direct gaps over 1.2 eV, it missed the refractive index measured below the gap by 3% on average, while Abbe numbers were about a quarter too high, and absorption near the edge was often only half the measured."}, "notes": ["If p, d or f levels of Pb form a band edge, spin–orbit coupling mixes them, which can brighten a weak or forbidden transition, though not one that parity forbids, and can shrink the spread between polarisations.", "The onsets share the error of HSE06's gap. In our tests on ten halides of Tl or Pb, HSE06 without spin–orbit coupling missed the measured gap by 0.3 eV on average, either way.", "In our tests on five halides of Tl or Pb, HSE06's gap with the coupling was 0.4 to 1.0 eV narrower than the measured one.", "Coordinates of k are in the reciprocal axes of the conventional cell.", "The remaining notes are on the crystal's structure and ground state.", "Without spin–orbit coupling, the gap in r²SCAN+rVV10 of a halide of Tl or Pb is typically about 10% too narrow.", "With spin–orbit coupling a gap in r²SCAN+rVV10 is usually too narrow, so it needn't be nearer the real one than the gap without."], "caution": "Some of these results are doubtful; see the notes after them.", "structure": {"cell": {"a": 16.5, "b": 4.315, "c": 11.062, "beta": 115.45}, "sites": [["Pb", "4i", 0.1018, 0, 0.4411], ["Pb", "4i", 0.3653, 0, 0.1846], ["Br", "4i", 0.1522, 0, 1.0073], ["Br", "4i", 0.272, 0, 0.377], ["Br", "4i", 0.4447, 0, 0.7709], ["F", "4i", 0.0641, 0, 0.6439]], "relaxed_in": "r²SCAN+rVV10", "starting_structure": "a calculated one from the Alexandria database"}, "values": {"refractive_index_at_long_wavelengths": 2.15, "electronic_permittivity": 4.62, "refractive_index_at_589_nm": 2.24, "refractive_index_at_589_nm_by_polarisation": {"along b": 2.23, "at 13° from c": 2.24, "at 39° from a": 2.25}, "birefringence_at_long_wavelengths": 0.015, "birefringence_at_589_nm": 0.018, "abbe_number": 17, "onset_of_direct_absorption_at_1_per_μm_eV": 3.73, "onset_above_band_gap_eV": 0.39, "onset_of_direct_absorption_at_10_per_μm_eV": 4.37, "direct_absorption_at_589_nm_per_μm": 0, "efficiency_of_an_ideal_solar_cell_0.5_μm_thick_by_direct_absorption_percent": 0.5}, "ground_state": {"method": "r²SCAN+rVV10", "program": "dft", "energy_above_hull_meV_per_atom": 83, "magnetic_order": "none"}, "notes_on_the_results": {"notes": ["Every transition is moved up by 0.57 eV, which makes the least direct gap 3.34 eV, as in HSE06. That is also its band gap.", "The transition across r²SCAN+rVV10's least direct gap, at the zone-boundary point k = (1, 0, −0.5), is forbidden or nearly so: its Kane energy 2|p|²/m is under 0.01 eV. The first transition at that point whose mean Kane energy is 1 eV or more lies 0.66 eV higher.", "Direct absorption that is under 1 per μm, but can still matter in a thick piece, begins at the least direct gap of 3.34 eV.", "Some polarisation reaches 1 per μm at 3.67 eV, and at 3.96 eV all of them do, a spread of 0.29 eV. The first polarisation lies at 22° from c and the last at 41° from a, 83° apart.", "Up to 10 eV, the mean ε₂, smoothed by 0.1 eV, has a peak of 10 at 5.9 eV.", "Spin–orbit coupling, which is left out, narrows the least direct gap by 0.34 eV, and may move the onsets by as much. A solar cell's efficiency could be far from this one."]}, "run_times": {"this_property": ["HSE06 single point with band energies (12 atoms, 36 k-points, bands at 3 k-points): 27 s on 16 vCPUs (Intel Xeon).", "r²SCAN+rVV10 single point with independent-particle optics (12 atoms, 54 k-points, 119 bands, k·p interpolation between the k-points): 1.7 min on 4 vCPUs (Intel Xeon).", "r²SCAN+rVV10 single point with independent-particle optics (12 atoms, 54 k-points, 1 k-point for the optics, 27 empty bands): 49 s on 4 vCPUs (Intel Xeon).", "Together these used 17 vCPU-minutes."]}}